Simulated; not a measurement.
{"formula": "Ca2Ni2Ge", "space_group": "Fdd2", "property": "optical response and colour of a metal", "method": {"name": "r²SCAN", "program": "dft", "known_error": "In our tests on 21 metals, its reflectance near 633 nm missed the measured one by 4 percentage points in the median, but by 19 to 28 in copper, TiN and AuAl₂, and in an earlier test by 38 in VN."}, "notes": ["The spectrum is that of independent particles, without local fields or spin–orbit coupling. The free electrons' damping isn't calculated, but taken as 0.1 eV. The transitions between bands are smeared by 0.1 eV, and their lifetimes, which would smooth peaks and dips, are left out.", "A reflectance is a flat surface's at normal incidence, and the colour is that of its mirror reflection in daylight. They and ε are means over polarisations. The film is free-standing and has that mean ε, and the sunlight is AM1.5G. The sphere is far smaller than the wavelength, and a value for a range is a mean over photon energy.", "The lowest plasmon is taken as the first energy at which ε₁ rises through zero with an ε₂ under 2, or under 5 if that zero is sharp. The strongest peak of energy loss can lie far higher. Over 8 eV ε₁ often grazes zero, so the plasmon can be many eV wide, and another zero could have counted. Its energy hasn't been tested against measurement."], "structure": {"cell": {"a": 9.313, "b": 14.908, "c": 5.494}, "sites": [["Ca", "16b", 0.0827, 0.202, 0], ["Ni", "16b", 0.0925, 0.1272, 0.4955], ["Ge", "8a", 0, 0, 0.2787]], "relaxed_in": "r²SCAN", "starting_structure": "a guess, made by putting other elements into another crystal's structure, and relaxing or resizing it with learned potentials"}, "values": {"unscreened_plasma_energy_of_free_electrons_eV": 2.15, "least_unscreened_plasma_energy_over_polarisations_eV": 1.33, "polarisation_of_plasmon_and_onset": "along b", "lowest_plasmon_eV": 12.94, "interband_onset_eV": null, "reflectance_percent": {"450 nm": 43, "550 nm": 51, "633 nm": 53, "650 nm": 54}, "permittivity_at_633_nm": {"ε1": -3.1, "ε2": 14}, "interband_ε2": {"0.5 eV": 67, "0.75 eV": 53, "1 eV": 31, "1.25 eV": 23, "1.5 eV": 18, "2 eV": 13, "3 eV": 8.2, "5 eV": 5.1}, "plasmonic_quality_−ε1/ε2_at_633_nm": 0.22, "colour_CIELAB": {"L*": 76, "a*": -1, "b*": 7, "C*": 7}, "sunlight_absorbed_by_an_opaque_piece_percent": 44, "daylight_through_a_10_nm_film_percent": 36, "width_of_hyperbolic_range_eV": 0.0, "absorption_of_a_small_sphere_in_water_um2_per_um3": {"400 to 700 nm": 24, "700 to 1350 nm": 5.8}, "mean_interband_ε2_from_800_to_2500_nm": 36}, "ground_state": {"method": "r²SCAN", "program": "dft", "energy_above_hull_meV_per_atom": 35, "magnetic_order": "none"}, "notes_on_the_results": {"notes": ["The free electrons' plasma energy is 2.15 eV (2.1 along a, 2.8 along b and 1.3 along c). The plasmon is given for light polarised along b, where the crystal conducts best. That polarisation's ε₁ first rises through zero at 0.18 eV, but with an ε₂ of 281 that is too damped to count as a plasmon. The lowest zero that is sharp, or has little loss, is the plasmon at 12.94 eV.", "For light polarised along b, the ε₂ of the transitions between bands is already over 1 at 0.3 eV, the lowest energy that is looked at, so no onset is given. A clear window, in which it stays under 1 just above the plasmon, is looked for only where the plasmon lies under 5 eV.", "At 633 nm, by axis, ε is −4.1 + 16i along a, −6.0 + 12i along b and 0.73 + 14i along c. Depending on the polarisation, it reflects 56% along a, 58% along b and 47% along c, a contrast of 11 points.", "The absorption of a small sphere of it in water has no strong, clear peak between 0.5 and 5 eV, but rises to 71 μm² per μm³ by 5 eV. The sphere's plasmon needs ε₁ near −3.5 and a small ε₂.", "From 0.3 eV, the lowest energy that is looked at, to 3.82 eV, ε₁ is negative for one polarisation and positive for another, and that is the widest of several such stretches. But to count as hyperbolic it has to be larger in size than ε₂ in both, and no such range is 0.05 eV wide. Within that stretch it comes nearest at 1.00 eV, where ε is 2.5 + 28i along a, −43 + 45i along b and 13 + 20i along c."]}, "run_times": {"this_property": ["r²SCAN single point with independent-particle optics (10 atoms, 300 k-points, 150-point k-mesh for the optics, 167 bands, k·p interpolation between the k-points): 2.3 min on 4 vCPUs (AMD EPYC)."]}}